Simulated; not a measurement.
{"formula": "BaTaSbO6", "space_group": "P-31c", "property": "Mössbauer parameters", "of": {"nucleus": "121Sb"}, "method": {"name": "r²SCAN", "program": "dft", "known_error": "In our tests its isomer shifts missed 16 measured ones by 0.5 mm/s on average, and its quadrupole couplings missed 83 measured ones of various elements, three of them Sb's, by 10% in the median."}, "notes": ["The parameters are for atoms at rest. Velocities are for the γ ray of 37.13 keV. The coupling is eQVzz, for the ground level's tabulated quadrupole moment Q of −543 mb (Stone, IAEA, INDC(NDS)-0833, 2021).", "The isomer shift is against InSb, from the density at the nucleus by a straight line that is fitted to the measured shifts of 16 sites. In our tests that line put InSb itself at +0.47 mm/s, and not at zero. How well it ranks similar crystals hasn't been tested.", "Spin–orbit coupling is left out, which can move the gradients at and beside Ta and Sb. In our tests it moved some heavy elements' by next to nothing, and Bi's in Bi₂Se₃ by over half.", "The remaining notes are on the crystal's structure and ground state.", "In a wide-gap oxide of Ti, V, Nb, Ta, Mo or W, the gap in r²SCAN is typically 0 to 15% below the measured edge of absorption, by our tests."], "values": {"sites": {"Sb": {"isomer_shift_mm_per_s": 7.98, "quadrupole_coupling_mm_per_s": -0.05, "Vzz_1e21_V_per_m2": 0.113, "asymmetry": 0, "Vzz_axis": "along c"}}}, "structure": {"cell": {"a": 5.363, "c": 11.422}, "sites": [["Ba", "2b", 0, 0, 0], ["Ta", "2c", "1/3", "2/3", 0.25], ["Sb", "2d", "2/3", "1/3", 0.25], ["O", "12i", -0.0006, 0.3917, 0.1524]], "relaxed_in": "r²SCAN", "starting_structure": "a calculated one from the Alexandria database"}, "ground_state": {"method": "r²SCAN", "program": "dft", "energy_above_hull_meV_per_atom": 42, "magnetic_order": "none"}, "notes_on_the_results": {"notes": ["By Löwdin's projections, Sb's valence shell holds 0.98 s and 1.74 p electrons, of which the p orbital along the axis of Vzz holds 0.58 electrons, and the two across it 0.58 each on average. These counts move charge from anions to cations, so they compare only between sites with like neighbours, and to about 0.03 electron. In our tests an imbalance of under 0.2 electron followed the gradient poorly. In a few test crystals an s electron was worth about −19 mm/s of shift, and a p electron +1."]}, "run_times": {"this_property": ["r²SCAN single point with electric field gradients (18 atoms, 196 k-points): 16 s on 4 vCPUs (AMD EPYC).", "r²SCAN single point (18 atoms, 196 k-points): 20 s on 4 vCPUs (AMD EPYC).", "Together these used 2.4 vCPU-minutes."]}}